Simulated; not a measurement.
{"title": "Electromigration: the electrons' wind on dissolved Mo as it jumps into a vacancy of Cu", "method": "Plane-wave PAW DFT, at 570 eV with a Fermi–Dirac smearing of 0.1 eV and no spin–orbit coupling, in a cell of 64 sites at the cold lattice. r²SCAN relaxed this named jump's ends, from shaken starts, and its path, by a nudged elastic band of five images, and searched its start and top for lower electronic states. Other routes through the crystal weren't searched here. On a spline through that band, and with no further relaxation, 17 images (half of them by symmetry) gave self-consistent Hamiltonians on 5×5×5 k-points, which the program projected on s, p and d orbitals on 2×2×2. The highest energy is that of a parabola through the top three. The wind is from our own script, and not from that program. It sets each Hamiltonian into the infinite crystal, solves for the scattered waves at the Fermi level (broadened by 0.06 eV) to all orders, fills them as a current would with one relaxation time for all, in both spins, and sums their work on the atom and its yielding neighbours. Between images it interpolates the Hamiltonians by a cubic, and takes more points of that wherever the force peaks. PBEsol and RPBE take the same path, scaled to each one's own volume of the crystal, and start from the same spin state. This is a jump in the bulk, whereas atoms in a thin line mostly move along its boundaries and faces.", "our tests": "From cells of 64 sites to ones of 108 or 125, r²SCAN's K changed by 1 to 11% for the own atoms of Al, Cu and Mo, by 9 µΩ·cm (over half of a value near zero) for Rh's, and by 40% for Ni in NiAl. From about 100 sites to twice as many, it changed by 7% for that jump and by 4% for one of Al in CuAl2. Twice as many images changed it by 2% or less for Mn in Cu and Nb in Al3Nb, by 3 and 12 µΩ·cm (17% and nearly all, of values near zero) for Ir in IrAl and Rh in RhSi, and by 6 to 48% for Co in Cu, Rh, Ir, W and Co2Si, whose electronic state seems to switch on the way. A band of 11 images changed it by at most 5% in five crooked jumps, and twice the broadening raised Mo's by 11%. On unrelaxed jumps in PBEsol, a rough second route through the program's own linear response gave the force at the top within about 15% in Cu and Al and 35% in Mo. The single relaxation time is untested, and matters most where electrons and holes nearly cancel.", "lab check": "This method missed its lab check. Against 14 firmly measured effective charges times resistivities, nearly all in noble or simple metals, the main method had the wrong sign in 1 (sodium, whose cold cell distorted), and erred by a factor of 1.7 on average, with a wrong sign counted as tenfold. Against 14 less certain ones it had the wrong sign in 4, and the factor was 3.3. In transition metals its sign was wrong in 3 of 4. Most measurements include the direct force, and laboratories differ severalfold. We found none for Ru, Mo, Rh, Ir, W or a compound.", "host": {"formula": "Cu", "structure": "fcc", "space group": "Fm-3m (225)", "a, b and c in r²SCAN, Å": [3.576, 3.576, 3.576]}, "jump": {"sites": "from the Cu site to another", "length, Å": 2.53, "in units of a, b and c": [0.0, 0.5, 0.5]}, "result": {"about": "K is the current's work over the whole jump, divided by the jump's length, the charge e and the current density. It's negative where the atom is pushed along the electrons' flow, towards the anode, and K over the metal's resistivity is the wind's part of this jump's effective charge Z*. The field's direct force isn't in it. An element's measured Z* combines all the jumps that carry it through the crystal, and a solute's also has the flow of vacancies around it.", "the wind's coefficient K, in µΩ·cm, for a current along the jump": {"r²SCAN": -629, "PBEsol": -989, "RPBE": -776}, "K with the Fermi level 0.05 eV lower and higher, in r²SCAN": [-624, -635], "direction": "As calculated, with the current along the jump, the wind pushes it along the electrons' flow in each method, and their range is 45% of their mean. This record's doubts may reach the sign too.", "the size of its mean force at 10 MA/cm², in r²SCAN, eV/µm": 0.63, "the highest energy over the start, with no current, eV": {"r²SCAN": 0.63, "PBEsol": 0.69, "RPBE": 0.64}, "rates": {"about": "The common logarithm of (kT/h) exp(−E/kT), per second, for this jump once the vacancy is there, with the highest energy as E. The prefactor is assumed, so it may be a power of ten or two off. In our tests, larger cells changed such barriers by up to 7%, or by up to about 2.5 powers of ten at 105 °C.", "105 °C": {"r²SCAN": 4.5, "PBEsol": 3.7, "RPBE": 4.4}, "400 °C": {"r²SCAN": 8.4, "PBEsol": 8.0, "RPBE": 8.4}}}, "along the path, in r²SCAN": {"the atom's progress along the jump at each image, Å": [0.14, 0.23, 0.33, 0.46, 0.61, 0.77, 0.94, 1.1, 1.26, 1.43, 1.59, 1.76, 1.92, 2.07, 2.2, 2.3, 2.39], "energy at each image, eV": [0.0, 0.01, 0.05, 0.13, 0.25, 0.39, 0.52, 0.6, 0.63, 0.6, 0.52, 0.39, 0.25, 0.13, 0.05, 0.01, 0.0], "K in each stretch between images, µΩ·cm": [-799, -766, -725, -692, -674, -672, -688, -698, -701, -685, -675, -672, -692, -725, -766, -799], "its nearest atoms in r²SCAN, Å": {"at the start": ["2 Cu at 2.52", "2 Cu at 2.53", "2 Cu at 2.56", "4 Cu at 2.61", "1 Cu at 2.65"], "at the top": ["4 Cu at 2.43", "4 Cu at 2.75"]}, "its moment at each image, μB": [1.3, 1.4, 1.5, 1.6, 1.7, 1.8, 1.8, 1.8, 1.8, 1.8, 1.8, 1.8, 1.7, 1.6, 1.5, 1.4, 1.3], "the whole defect's resistivity, µΩ·cm per at.%": {"by our script, with Ziman's formula, along the jump": {"at the start": 16.0, "at the middle image": 11.4}, "at the start, as a mean over directions": {"by that formula": 16.1, "by the program's own solver, in r²SCAN": 15.7}}}, "doubts": ["Some of these results are doubtful; see the notes after them."], "series": ["The electrons' wind on dissolved Mo in conductors for wiring", "The electrons' wind on atoms that jump 2.53 Å into a vacancy of Cu"], "structures, in r²SCAN": {"crystal": {"primitive vectors, Å": [[0.0, 1.7879, 1.7879], [1.7879, 0.0, 1.7879], [1.7879, 1.7879, 0.0]], "atoms, Å": ["Cu 0 0 0"], "supercell, in primitive vectors": [[4, 0, 0], [0, 4, 0], [0, 0, 4]]}, "the jump's two sites, Å": [[0.0, 0.0, 0.0], [0.0, 1.7879, 1.7879]], "the atom and its nearest at the start, from its first site": ["Mo 0 0.097 0.097", "Cu 1.842 1.821 0.012", "Cu 1.842 0.011 1.822", "Cu -1.841 1.823 0.013", "Cu -1.842 0.012 1.822", "Cu 0 1.823 -1.791", "Cu 0 -1.791 1.825", "Cu -1.794 0.008 -1.791", "Cu 1.793 0.006 -1.793", "Cu 1.792 -1.793 0.007", "Cu -1.794 -1.793 0.008", "Cu -0.001 -1.774 -1.774", "Cu 0 0.035 3.529", "Cu 0 3.531 0.031", "Cu 3.588 -0.001 0", "Cu -3.589 0.001 0", "Cu 0 0.008 -3.571", "Cu 0 -3.573 0.01"], "the atom and its nearest at the top, from its first site": ["Mo 0 0.894 0.894", "Cu 2.014 1.854 -0.066", "Cu 2.014 -0.065 1.856", "Cu -2.014 -0.066 1.854", "Cu -2.014 1.853 -0.068", "Cu 0.002 1.77 -1.71", "Cu -0.002 0.018 3.498", "Cu 0.002 -1.712 1.775", "Cu -0.002 3.5 0.013", "Cu -1.74 -1.709 0.032", "Cu 1.74 3.497 1.756", "Cu -1.741 0.03 -1.71", "Cu 1.74 1.758 3.498", "Cu -1.741 3.498 1.756", "Cu 1.741 -1.71 0.032", "Cu -1.741 1.758 3.498", "Cu 1.742 0.03 -1.711", "Cu -0.001 3.536 3.536", "Cu 0.001 -1.748 -1.748"]}, "notes_on_the_results": {"doubts": ["The search found moments, which the wind's runs have, but the path was relaxed without them."]}, "run_times": ["r²SCAN relaxation of the perfect crystal (1 atoms): 4 s on 8 vCPUs (AMD EPYC).", "r²SCAN relaxations and nudged elastic band in the DFT code (63 atoms): 2,557 s on 16 vCPUs (AMD EPYC).", "r²SCAN single points along a jump, with their models in local orbitals, in the DFT code (63 atoms): 2,793 s on 16 vCPUs (Intel Xeon 6975P-C).", "PBEsol stresses of the perfect crystal, for its volume, in the DFT code (1 atoms): 5 s on 8 vCPUs (AMD EPYC).", "PBEsol single points along a jump, with their models in local orbitals, in the DFT code (63 atoms): 3,733 s on 16 vCPUs (Intel Xeon Platinum 8488C).", "RPBE stresses of the perfect crystal, for its volume, in the DFT code (1 atoms): 6 s on 8 vCPUs (AMD EPYC).", "RPBE single points along a jump, with their models in local orbitals, in the DFT code (63 atoms): 2,943 s on 16 vCPUs (Intel Xeon 6975P-C).", "r²SCAN residual resistivity in the DFT code (63 atoms): 303 s on 16 vCPUs (AMD EPYC)."]}